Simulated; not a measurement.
{"formula": "TiNbGa2", "space_group": "Amm2", "property": "Bader charges", "method": {"name": "r²SCAN, with Bader's analysis of the density", "program": "our DFT code", "known_error": "In our tests on over 100 crystals, our DFT code's and VASP's mean charges of an element differed by 0.01 e in the median, and by about 0.3 e at most, in perchlorates, where our DFT code's match a calculation with all the electrons."}, "notes": ["Sites are numbered by element in the order of the structure's list, and are given only where an element's atoms differ by 0.05 e or more.", "A Bader charge is not an oxidation state: in a salt it's usually smaller, and in an alloy it also counts how the atoms share the space.", "Our own script averages the atoms' charges, and gives any maximum of the density on a bond between two like atoms of a non-metal or metalloid to those atoms.", "Electrons between the atoms, as in an electride, count as an atom's unless the density has a maximum there."], "structure": {"cell": {"a": 3.746, "b": 3.54, "c": 9.855}, "sites": [["Ti", "2a", 0, 0, 0], ["Nb", "2b", 0.5, 0, 0.3048], ["Ga", "2a", 0, 0, 0.7343], ["Ga", "2b", 0.5, 0, 0.5724]], "relaxed_in": "r²SCAN", "starting_structure": "a calculated one from the Alexandria database"}, "values": {"mean_charges_e": {"Ti": 1.27, "Nb": 0.76, "Ga": -1.01}, "charges_of_unlike_sites_e": {"Ga1": -0.98, "Ga2": -1.04}, "mean_basin_volumes_Å3": {"Ti": 11.6, "Nb": 17.0, "Ga": 18.4}}, "ground_state": {"method": "r²SCAN", "program": "our DFT code", "energy_above_hull_meV_per_atom": 37, "magnetic_order": "none"}, "run_times": {"this_property": ["Our DFT code, r²SCAN single point with Bader charges (4 atoms, 3,234 k-points): 58 s on 4 vCPUs (Intel Xeon)."]}}